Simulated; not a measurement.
{"formula": "La2C2Cl", "space_group": "C2/c", "property": "surface energy and work function", "of": {"face": "(1 0 1)", "termination": "La, with C2Cl at 0.29 Å beneath it as cut"}, "method": {"name": "r²SCAN on a slab", "program": "dft", "known_error": "In our r²SCAN tests, work functions were 0.2 eV too low on average and up to 0.7 (37 faces of 16 crystals), and five elements' mean surface energies within 21% of measurement; compounds' are untested."}, "notes": ["The surface stress is rough: in our test on one face of a metal, it went from 0.8 to 1.9 N/m with the mesh and the thickness.", "The cut breaks 10.7 La–C (2.62 to 2.65 Å), 10.7 La–La (3.73 to 3.80 Å) and 5.4 La–Cl (3.18 Å) bonds per nm², for the two new faces together.", "The slab is bare and stoichiometric. A learned potential (PET-OMat) chose its cut and starting positions, from which r²SCAN relaxed it. A reconstruction may have been missed, and no other thickness was tried."], "structure": {"cell": {"a": 14.952, "b": 4.243, "c": 6.78, "beta": 101.35}, "sites": [["La", "8f", 0.1484, 0.2017, 0.1529], ["C", "8f", 0.2225, 0.3623, 0.5273], ["Cl", "4e", 0, 0.7118, 0.25]], "relaxed_in": "r²SCAN", "starting_structure": "a calculated one from the Materials Project", "slab": {"atoms": 40, "thickness_A": 11.3, "surface_cell": {"a": 4.24, "b": 17.59, "gamma": 90.0}}}, "values": {"surface_energy_J_per_m2": 0.75, "work_function_eV": 1.61, "tensile_surface_stress_averaged_over_directions_N_per_m": 0.9, "outer_atoms_move_out_from_slab_middle_A": {"La": -0.19}}, "ground_state": {"method": "r²SCAN", "program": "dft", "energy_above_hull_meV_per_atom": 0, "magnetic_order": "none"}, "run_times": {"this_property": ["The learned potential PET-OMat, first guess at the structure, which DFT may not use (10 atoms): 7 s on 4 vCPUs (Intel Xeon).", "The learned potential PET-OMat, screening and relaxations of candidate slabs, 3 runs (at most 112 atoms): from 92 s (1 face) to 6.3 min (15 faces) on 16 vCPUs (AMD EPYC), summing to 9.9 min.", "r²SCAN relaxation in a fixed cell, 5 runs (cell with vacuum, 6 steps): from 41 s (40 atoms, 30 k-points) to 85 s (40 atoms, 27 k-points) on 16 vCPUs (AMD EPYC), summing to 4.8 min.", "r²SCAN single point, 10 runs: from 31 s (10 atoms, 910 k-points) to 86 s (40 atoms, 52 k-points, cell with vacuum) on 16 vCPUs (AMD EPYC), summing to 8.1 min.", "Together these used 6.1 vCPU-hours.", "These runs were for 5 cuts of its faces together."]}}